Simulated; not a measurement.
{"formula": "LaRh2Bi2", "space_group": "P2_1/m", "property": "band gap", "method": {"name": "HSE06, without phonons or spin–orbit coupling", "program": "dft", "known_error": "In our tests HSE06 closed several narrow gaps, of up to 0.3 eV, and an optical one of 0.75 eV. A zero can also be false where the real crystal has a lower symmetry."}, "caution": "The crystal's structure or ground state is in some doubt; see the notes after the results.", "values": {"band_gap_eV": 0.0, "band_gap_with_spin_orbit_eV": null}, "structure": {"cell": {"a": 4.846, "b": 4.793, "c": 10.235, "beta": 92.8}, "sites": [["La", "2e", 0.2209, 0.25, 0.2381], ["Rh", "2e", 0.2602, 0.25, 0.6226], ["Rh", "2e", 0.8249, 0.25, 0.0089], ["Bi", "2e", 0.3029, 0.25, 0.8813], ["Bi", "2e", 0.7491, 0.25, 0.5005]], "relaxed_in": "r²SCAN", "starting_structure": "a calculated one from the Alexandria database"}, "ground_state": {"method": "r²SCAN", "program": "dft", "energy_above_hull_meV_per_atom": 13, "band_gap_eV": 0.0, "band_gap_with_spin_orbit_eV": 0.0, "magnetic_order": "none"}, "notes_on_the_results": {"notes": ["HSE06 with spin–orbit coupling wasn't run, since so plain a metal would have no gap with it either.", "The remaining notes are on the crystal's structure and ground state.", "Learned potentials relaxed some other structures of this formula and put them higher, and DFT didn't calculate them, so one may still be lower."]}, "run_times": {"this_property": ["HSE06 single point with band energies (10 atoms, 64 k-points, bands at 3 k-points): 34 s on 16 vCPUs (AMD EPYC)."]}}